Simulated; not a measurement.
{"formula": "Ta2PtSe6", "space_group": "C2/m", "property": "relaxed structure and formation energy", "method": {"name": "r²SCAN+rVV10", "program": "dft", "known_error": "On layered crystals in our tests, it missed measured formation enthalpies by 0.08 eV per atom and volumes by 1.9% on average. Its competing phases and elements may have used any of our builds. Put on one zero, their energies agreed within 0.13 meV per atom in nine of ten, but about one magnetic run in fifty ended in another state."}, "notes": ["A learned potential took the relaxation's first steps, and DFT finished it. No distortion of lower symmetry was looked for, except any that an order of spins or orbitals brings, so the crystal may be unstable against one.", "The values with spin–orbit coupling rest on a further run, with no atom moved and the spins started along c. All the others leave it out.", "The hull is built from a list of measured and predicted phases of these elements, in the same method. Most of those were relaxed by a learned potential and then loosely by DFT, which in a few left the potential's cell as it was.", "In our tests the cohesive energies of 22 transition metals missed by 0.4 eV per atom on average, and a compound carries its elements' errors in proportion.", "The states at the Fermi level are averaged over about 0.1 eV.", "A label such as Se1 counts that element's sites, in the structure's order.", "The formation energy is relative to fcc Pt, bcc Ta and trigonal Se."], "caution": "Some of these results are doubtful; see the notes after them.", "structure": {"cell": {"a": 13.836, "b": 3.563, "c": 8.514, "beta": 106.16}, "sites": [["Pt", "2a", 0, 0, 0], ["Ta", "4i", 0.3238, 0, 0.6402], ["Se", "4i", 0.1308, 0, 0.5491], ["Se", "4i", 0.1863, 0, 0.1403], ["Se", "4i", 0.4826, 0, 0.1968]], "relaxed_in": "r²SCAN+rVV10", "before_relaxation": {"source": "a calculated one from the Alexandria database", "space_group": "C2/m", "cell": {"a": 14.717, "b": 3.578, "c": 8.668, "beta": 108.12}, "sites": [["Pt", "2a", 0, 0, 0], ["Ta", "4i", 0.3229, 0, 0.638], ["Se", "4i", 0.1374, 0, 0.551], ["Se", "4i", 0.1798, 0, 0.1406], ["Se", "4i", 0.4905, 0, 0.2003]]}}, "values": {"formation_energy_eV_per_atom": -0.716, "energy_above_hull_meV_per_atom": 66, "cohesive_energy_eV_per_atom": 5.05, "band_gap_eV": 0.0, "states_at_fermi_level_per_eV_per_atom": 0.31, "unenhanced_sommerfeld_coefficient_mJ_per_K2_per_mol_of_atoms": 0.72, "density_g_per_cm3": 8.49, "volume_Å3_per_atom": 22.39, "magnetic_order": "antiferromagnetic", "kind_of_order_is_decided_in_this_method": true, "net_moment_μB_per_formula_unit": 0.0, "formation_energy_with_spin_orbit_eV_per_atom": -0.712, "band_gap_with_spin_orbit_eV": 0.0, "states_at_fermi_level_with_spin_orbit_per_eV_per_atom": 0.33, "dimensions_of_bonding": 2, "is_polar": false, "nearest_neighbours_Å": {"Pt–Se": 2.5, "Ta–Se": 2.56}, "neighbours": {"Pt": "6 Se (4 at 2.50 and 2 at 2.52 Å) [PtSe₆ octahedron]", "Ta": "6 Se at 2.56 to 2.65 Å and 2 Ta at 3.21 Å [TaSe₆ octahedron, angles 83 to 103°]", "Se1": "3 Ta (1 at 2.56 and 2 at 2.59 Å)", "Se2": "1 Pt at 2.52 Å and 2 Ta at 2.61 Å", "Se3": "2 Pt at 2.50 Å and 1 Ta at 2.65 Å"}, "shortest_distances_of_other_pairs_Å": {"Pt–Pt": 3.56, "Pt–Ta": 3.79}, "lowest_mixture_of_other_formulas": [{"formula": "Ta2Pt3Se8", "space_group": "Pbam", "share_of_atoms": 0.481, "formation_energy_eV_per_atom": -0.715, "structure_is_from": "the Materials Project"}, {"formula": "TaSe3", "space_group": "P2_1/m", "share_of_atoms": 0.296, "formation_energy_eV_per_atom": -0.762, "structure_is_from": "the Materials Project"}, {"formula": "TaSe2", "space_group": "P6_3/mmc", "share_of_atoms": 0.222, "formation_energy_eV_per_atom": -0.938, "structure_is_from": "the Materials Project"}], "energy_above_that_mixture_meV_per_atom": 62}, "notes_on_the_results": {"notes": ["Through its 6 Se, Pt shares edges with 2 Pt and 4 Ta. Through its 6 Se, Ta shares edges with 2 Pt and 4 Ta.", "The strongest bonds, judged by their lengths, form layers, and the shortest contact between those is Se–Se at 3.48 Å.", "The crystal lies 66 meV per atom above another structure of this formula, one built by analogy with a form of Ta₂PdSe₆, in space group C2/m too but with its atoms arranged differently. That structure has a formation energy of −0.783 eV per atom and 22.3 Å³ per atom, and is listed with 9 atoms in its primitive cell. On its own mesh of k-points, that structure's gap is zero in r²SCAN+rVV10.", "Only some starts reach its moments, and DFT often gives such a metal moments that the real one lacks, so this one's may not be real.", "In its magnetic order, a distortion strains the crystal by up to 0.3% and shifts atoms by up to 0.03 Å, which is averaged out in the structure that is given."]}, "run_times": {"relaxation_and_ground_state": ["The learned potential PET-MAD, first guess at the structure, which DFT may not use (9 atoms): 16 s on 4 vCPUs (AMD EPYC).", "r²SCAN+rVV10 single point, 3 runs (9 atoms): from 14 s (200 k-points, light settings) to 34 s (60 k-points, spin-polarised) on 4 vCPUs (AMD EPYC), summing to 62 s.", "r²SCAN+rVV10 single point, 14 runs (spin-polarised, light settings): from 10 s (9 atoms, 200 k-points) to 48 s (18 atoms, 96 k-points) on 16 vCPUs (AMD EPYC), summing to 6.1 min.", "r²SCAN+rVV10 relaxation, 5 runs: from 15 s (9 atoms, 480 k-points, 6 steps) to 2.7 min (18 atoms, 240 k-points, spin-polarised, 5 steps) on 16 vCPUs (AMD EPYC), summing to 6.3 min.", "r²SCAN+rVV10 single point with band energies (18 atoms, 240 k-points, bands at 304 k-points, spin-polarised): 3.2 min on 16 vCPUs (AMD EPYC).", "r²SCAN+rVV10 single point with density of states (18 atoms, 48 k-points, 384-point k-mesh for the density of states, spin-polarised): 49 s on 16 vCPUs (AMD EPYC).", "r²SCAN+rVV10+SOC single point with density of states (18 atoms, 48 k-points, 384-point k-mesh for the density of states): 3.2 min on 16 vCPUs (AMD EPYC).", "Together these used 5.3 vCPU-hours."]}}